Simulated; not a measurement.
{"formula": "La3Co2Ga3", "space_group": "C2/m", "property": "plasma frequency and Fermi velocity", "method": {"name": "r²SCAN", "program": "The DFT code and BoltzTraP2 26.3.1", "known_error": "In our tests on 28 metals, its plasma frequencies missed the measured ones by 13% in the median and were mostly too high, most of all in the magnets Fe and FeSn, at 1.7 and 2.6 times the measured."}, "notes": ["BoltzTraP2 interpolated the bands from 947 irreducible k-points. The sums over the Fermi surface are at 300 K, without spin–orbit coupling. The plasma frequency is Drude's, unscreened. All electrons are taken to have one mean free path λ, which isn't calculated. Correlations that make electrons heavier are left out.", "The remaining notes are on the crystal's structure and ground state.", "r²SCAN puts the magnetic metals Cr, Fe and Co too low in energy beside many of their compounds, so one that has been made can seem unstable, most of all where that element is among its competing phases."], "structure": {"cell": {"a": 16.261, "b": 4.374, "c": 4.996, "beta": 100.14}, "sites": [["La", "2a", 0, 0, 0], ["La", "4i", 0.1623, 0, 0.5678], ["Co", "4i", 0.2098, 0, 0.0677], ["Ga", "2d", 0, 0.5, 0.5], ["Ga", "4i", 0.3521, 0, 0.9514]], "relaxed_in": "r²SCAN", "starting_structure": "a calculated one from the Open Quantum Materials Database"}, "values": {"plasma_frequency_eV": 2.69, "rms_fermi_velocity_1e5_m_per_s": 3.49, "resistivity_times_mean_free_path_1e-16_ohm_m2": 24.8, "lowest_plasma_frequency_eV": 2.31, "highest_plasma_frequency_eV": 2.98, "resistivity_times_mean_free_path_along_best_axis_1e-16_ohm_m2": 20.5, "resistivity_times_mean_free_path_along_worst_axis_1e-16_ohm_m2": 32.6}, "ground_state": {"method": "r²SCAN", "program": "dft", "energy_above_hull_meV_per_atom": 60, "magnetic_order": "none"}, "notes_on_the_results": {"notes": ["The plasma frequency is 2.98 eV at 23° from [10−1], 2.72 at 33° from [101] and 2.31 along b, with a root mean square of 2.69. On their own k-mesh, these sums have 0.50 states per eV and atom at the Fermi level.", "The resistivity times λ is 20.5 × 10⁻¹⁶ Ω m² at 31° from [10−1], 24.2 at 26° from [101] and 32.6 along b, with a harmonic mean of 24.8."]}, "run_times": {"this_property": ["r²SCAN single point with band energies, 5 runs (8 atoms, 280 k-points): from 12 s (bands at 128 k-points) to 20 s (bands at 947 k-points) on 16 vCPUs (AMD EPYC), summing to 80 s.", "BoltzTraP2, band interpolation and Boltzmann transport, 3 runs (8 atoms, 6 bands): from 3 s (128 irreducible k-points) to 8 s (947 irreducible k-points) on 4 vCPUs (Intel Xeon), summing to 17 s.", "Together these used 22 vCPU-minutes."]}}